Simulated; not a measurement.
{"formula": "RbUOS2", "space_group": "P2_1/m", "property": "magnetic ordering temperature, exchange couplings and magnons", "method": {"name": "r²SCAN+rVV10 fit to collinear orders' energies, with a classical Monte Carlo", "program": "The DFT code and UppASD 6.0.2", "known_error": "Our tests had too few crystals with such spins to give its error."}, "notes": ["These values belong to the calculated collinear order, which may well not be the real one, and another order would have others.", "The couplings are from the energies of collinear orders, with the relaxed crystal held. 15 runs were made, in cells of up to 20 atoms. The k-meshes have 18 to 36 points.", "The Curie–Weiss temperature is much rougher than an ordering temperature, and can have the wrong sign where couplings compete.", "With the same couplings, quantum spins S would have mean-field and Curie–Weiss temperatures (S + 1)/S times as large as these classical ones.", "The remaining notes are on the crystal's structure and ground state.", "A partly filled 5f shell has several states in r²SCAN, and a calculation can end in one that is up to 0.1 eV per atom above the lowest, with another gap and another ranking of the magnetic orders.", "The ground state's moments on uranium are the spins alone, without the orbital moments that spin–orbit coupling brings. The real moments on uranium, and their order, may be quite different, or they may vanish.", "r²SCAN puts the filled 5f levels of uranium too high and the empty ones too low, so the real gap may be much wider than r²SCAN's.", "With spin–orbit coupling a gap in r²SCAN+rVV10 is usually too narrow, so it needn't be nearer the real one than the gap without.", "r²SCAN+rVV10 can choose the wrong magnetic order, or give one to a crystal that really has none."], "caution": "Some of these results are doubtful; see the notes after them.", "values": {"neel_temperature_K": null}, "structure": {"cell": {"a": 7.606, "b": 4.105, "c": 8.802, "beta": 104.98}, "sites": [["Rb", "2e", 0.1936, 0.25, 0.3166], ["U", "2e", 0.3133, 0.25, 0.8253], ["O", "2e", 0.063, 0.25, 0.7674], ["S", "2e", 0.6565, 0.25, 0.3598], ["S", "2e", 0.678, 0.25, 0.9591]], "relaxed_in": "r²SCAN+rVV10", "starting_structure": "a calculated one from the Alexandria database"}, "ground_state": {"method": "r²SCAN+rVV10", "program": "dft", "energy_above_hull_meV_per_atom": 56, "magnetic_order": "antiferromagnetic"}, "notes_on_the_results": {"notes": ["Because of the f moments of U, none of the figures below is given as a value.", "They are fitted to E = −Σ J e·e over pairs of unit vectors, so a positive J favours parallel spins. There are 6 couplings, out to 7.6 Å, which take in those of longer bonds. Of the couplings, 1 is too small to tell from none, and taken as none. The fit has no separate term for one bond within that reach, at 7.14 Å, so its coupling is either missing or taken in by others. The model lacks a coupling between spins two steps apart along a row of neighbours, at 8.2 Å, which no order in a merely doubled cell can show. The fit misses the energies by 0.00 meV per spin, where those energies span 2.5 meV per spin. The spins are U 1.0 μB, by the orders' net moments. Spin–orbit coupling is left out, and the functional describes the f moments of U badly, so what follows may be far from the truth.", "The chief couplings in meV, each with the first atom's number of such neighbours and how their spins lie: U–U −1.18 (2 at 4.10 Å, opposed), −0.12 (2 at 4.15 Å, half opposed), 0.00 (2 at 6.63 Å, half opposed), −0.02 (2 at 7.31 Å, half opposed), 0.00 (2 at 7.61 Å, parallel).", "All of one atom's couplings add up to: U +2.34 meV. In such a sum each counts as positive where it favours this order. In the model, parallel spins lie 2.5 meV per spin above this order, with the structure held.", "Cooled in UppASD, the model ends in a spiral or canted state, 0.01 meV per spin below this order. That gain is 0.8% of the cooled state's energy. In that state the U–U pairs at 4.15 Å that are opposed in this order have a mean cosine of +0.84, and the U–U pairs at 4.15 Å that are parallel in this order have a mean cosine of −0.84.", "In a classical Monte Carlo (UppASD) the cooled state orders at 0.39 K, against 9.1 K in mean field. That state isn't the collinear order that was calculated. Its couplings of over a twentieth of the strongest join the spins only into chains. The Monte Carlo's figure then rests on what little holds the order together, and on the shape of the sample that was simulated, so it isn't given as a value. Whether and where the real crystal orders would also depend on quantum fluctuations and on the anisotropy, which is left out. The Curie–Weiss temperature is −10 K for these classical spins."]}, "run_times": {"this_property": ["r²SCAN+rVV10 single point, 13 runs (20 atoms, spin-polarised): from 6 s (18 k-points) to 30 s (3×3×3 k-mesh) on 16 vCPUs, summing to 3.2 min.", "r²SCAN+rVV10 single point, 2 runs (10 atoms, 36 k-points, spin-polarised): 21 to 32 s each on 4 vCPUs (Intel Xeon).", "UppASD, classical Heisenberg Monte Carlo temperature scan with the model's ground state (4 spins and 20 couplings per cell, supercells of some thousands of spins): 40 s on 16 vCPUs (AMD EPYC).", "Together these used 66 vCPU-minutes."]}}